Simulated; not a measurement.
{"material": "P4/nmm LaOCl(001) on Fm-3m Ir(100)", "what": "A dielectric film's permittivity, and the inverse capacitance of its ideal interface, calculated in r²SCAN+rVV10", "check_against_measurements": "The interface capacitance from this method failed its check against measurements, so it is only an ideal, abrupt interface's and shouldn't be taken for a real device's. On six measured capacitors it did worse than guessing, being about 60 m²/F too low for two of amorphous Al₂O₃, for which sapphire stood in, and from 7 too low to 9 too high for the others. The permittivities were far better than guessing, but also missed the bars that were set beforehand: the static one through a few crystals with soft modes, and the electronic one narrowly.", "cell": {"method": "Both lattices are from r²SCAN+rVV10 in VASP, and the electrode is strained to fit the film. This is the pair's smallest fit, whose faces needn't be those that would grow. The learned potential PET-MAD, with D3's dispersion, relaxed 32 placings and chose the endings and how the two lie. r²SCAN+rVV10 in our DFT code then relaxed the stack to 0.01 eV/Å, within any symmetry that it nearly had, and with the electrode's last 3 Å held where that potential left it. The DFT runs have no spin. It wasn't searched for unstable modes, and nothing tests whether the two would react.", "film": {"bulk_lattice_lengths_A": [4.099, 4.099, 6.889], "atoms": 60, "thickness_between_outer_atoms_A": 32.6, "plane_at_the_interface_before_relaxing": "2 Cl"}, "electrode": {"bulk_lattice_lengths_A": [3.833, 3.833, 3.833], "atoms": 25, "thickness_between_outer_atoms_A": 7.9, "plane_at_the_interface_before_relaxing": "5 Ir", "strain_in_the_plane": "−4.3% and −4.3%"}, "shortest_distance_across": "2.48 Å, from the electrode's Ir to the film's Cl"}, "definitions": "The permittivity is along the film's normal. For a film of thickness t, 1/C per area is t/(ε ε₀) plus this one interface's inverse capacitance, and a capacitor's other interface adds its own. t counts from where the film would begin if all its atoms had the density of its middle, and each Å by which that plane is moved into the film adds 11.29/ε m²/F. A negative value only means that the film acts thinner than t. The added oxide thickness is the same quantity in Å of SiO₂. The electrode's imperfect screening is included. A small part of that, the Fermi level's rise within its bands, was worked out from its levels outside the program. Here t counts from 1.34 Å above the electrode's highest atom. Our DFT code's own output counts t from the input's dielectric_boundary, midway between the two sides, and lacks that small part, so it prints another value.", "with_relaxed_ions": {"method": "r²SCAN+rVV10, on 5×5 k-points with 0.15 eV of Gaussian smearing. A charged sheet over the film draws in 3×10¹² electrons per cm², and the values come from a straight line through the potential's change in the film. The ions relax in its field, at 0 K, with the film free along its normal and in shear but clamped in its plane. Constant forces cancel those that the first relaxation left.", "program": "Our DFT code (PAW, 500 eV)", "known_error": "The permittivity was a median of 4% from measurements at room temperature, on 39 crystals, but four of the five measured above 30 came out 18 to 110% too high. The inverse capacitance failed its check, and in trials on about 40 stacks a thicker film, a tighter relaxation or an electrode's finer k-mesh moved it by up to 0.8 m²/F, but for one that then fell into another structure.", "errors_from_the_lines_bend_and_any_leak_alone": {"permittivity": 0.03, "inverse_capacitance_m2_per_F": 0.05}, "static_permittivity": 10.5, "inverse_interface_capacitance_m2_per_F": -0.5, "added_oxide_thickness_A": -0.2}, "with_frozen_ions": {"method": "r²SCAN+rVV10, on 5×5 k-points with 0.15 eV of Gaussian smearing. A charged sheet over the film draws in 3×10¹² electrons per cm², and the values come from a straight line through the potential's change in the film. The ions are frozen.", "program": "Our DFT code (PAW, 500 eV)", "known_error": "The permittivity was 5% too high on average, against 36 measured crystals. This inverse capacitance wasn't compared with measurements. A k-mesh twice as fine moved it by up to 0.3 m²/F on ten electrodes. VASP repeated it within 0.5 on five of the six stacks that had a value in both codes.", "errors_from_the_lines_bend_and_any_leak_alone": {"permittivity": 0.002, "inverse_capacitance_m2_per_F": 0.02}, "electronic_permittivity": 3.95, "inverse_interface_capacitance_m2_per_F": -1.3, "added_oxide_thickness_A": -0.4}, "bulk_crystal": {"method": "The dielectric response of the film's bulk crystal in r²SCAN+rVV10, along the film's normal, at 0 K and in a fixed cell", "program": "our DFT code", "known_error": "Against measurements, the electronic value was 5% too high on average (41 crystals). The static one was a median of 5% off (43), but up to 60% too high where a mode is soft, and over three times too high in rutile.", "pressure_at_this_lattice_GPa": 0.2, "static_permittivity": 10.5, "electronic_permittivity": 3.95}, "structure": {"about": "As relaxed above. The first 60 atoms are the film's.", "cell_in_the_plane_A": [[4.099, 4.099], [-4.099, 4.099]], "symbols": "Cl La O O La Cl Cl La O O La Cl Cl La O O La Cl Cl La O O La Cl Cl La O O La Cl Cl La O O La Cl Cl La O O La Cl Cl La O O La Cl Cl La O O La Cl Cl La O O La Cl Ir Ir Ir Ir Ir Ir Ir Ir Ir Ir Ir Ir Ir Ir Ir Ir Ir Ir Ir Ir Ir Ir Ir Ir Ir", "positions_A": "-2.05 4.10 48.91; 0.00 2.05 47.51; -4.10 4.10 46.30; -2.05 6.15 46.30; -2.05 4.10 45.09; 0.00 2.05 43.75; -2.05 4.10 41.94; 0.00 2.05 40.61; 0.00 0.00 39.39; 2.05 2.05 39.39; -2.05 4.10 38.18; 0.00 2.05 36.85; -2.05 4.10 35.04; 0.00 2.05 33.71; 0.00 0.00 32.49; 2.05 2.05 32.49; -2.05 4.10 31.28; 0.00 2.05 29.95; -2.05 4.10 28.14; 0.00 2.05 26.80; 0.00 0.00 25.59; 2.05 2.05 25.59; -2.05 4.10 24.38; -0.01 2.05 23.04; -2.04 4.11 21.23; 0.00 2.05 19.90; -4.10 4.10 18.70; -2.05 6.15 18.65; -2.05 4.11 17.46; -0.16 1.97 16.26; 2.05 4.10 48.91; 0.00 6.15 47.51; 0.00 4.10 46.30; -2.05 2.05 46.30; 2.05 4.10 45.09; 0.00 6.15 43.75; 2.05 4.10 41.94; 0.00 6.15 40.61; 0.00 4.10 39.39; -2.05 2.05 39.39; 2.05 4.10 38.18; 0.00 6.15 36.85; 2.05 4.10 35.04; 0.00 6.15 33.71; 0.00 4.10 32.49; -2.05 2.05 32.49; 2.05 4.10 31.28; 0.00 6.15 29.95; 2.05 4.10 28.14; 0.00 6.15 26.80; 0.00 4.10 25.59; -2.05 2.05 25.59; 2.05 4.10 24.38; 0.01 6.15 23.04; 2.04 4.09 21.23; 0.01 6.15 19.90; 0.00 4.10 18.66; -2.05 2.05 18.73; 2.05 4.09 17.46; 0.17 6.23 16.26; -2.46 4.92 6.00; -1.64 3.28 7.92; -2.46 4.92 9.92; -1.66 3.27 11.94; -2.42 4.93 13.83; 0.00 4.10 6.00; 0.82 2.46 7.92; 0.00 4.10 9.91; 0.82 2.46 11.91; 0.00 4.10 13.79; 0.82 6.56 6.00; 1.64 4.92 7.92; 0.82 6.56 9.93; 1.66 4.93 11.94; 0.82 6.60 13.90; -0.82 1.64 6.00; 0.00 0.00 7.92; -0.82 1.64 9.93; 0.00 0.00 11.93; -0.82 1.61 13.90; 2.46 3.28 6.00; -0.82 5.74 7.92; 2.46 3.28 9.92; -0.82 5.74 11.91; 2.42 3.28 13.83"}, "run_times": ["structure search with the learned potential PET-MAD and D3 (85 atoms): 161 s on 16 vCPUs (AMD EPYC).", "r²SCAN+rVV10 relaxation of the stack in our DFT code (85 atoms): 357 s on 16 vCPUs (AMD EPYC).", "r²SCAN+rVV10 gating of the stack with frozen ions in our DFT code (85 atoms): 713 s on 16 vCPUs (AMD EPYC).", "r²SCAN+rVV10 gating of the stack with relaxed ions in our DFT code (85 atoms): 986 s on 32 vCPUs (AMD EPYC).", "r²SCAN+rVV10 dielectric response of the bulk crystal in our DFT code (6 atoms): 34 s on 16 vCPUs (AMD EPYC)."]}